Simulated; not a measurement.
{"series": "Core levels after a step on hydroxylated α-Al₂O₃(0001), with 15.3 bridging OH per nm²: WF₆ loses one F after another, the first as it arrives from the gas", "what_changes": "the number of ligands already lost", "about": "These values are gathered from the members' own records, and the series may have further members that aren't given here. A pair of members is compared in the methods that have both. The methods disagree on it if two put it in opposite orders, each by more than any stated margin, and it's otherwise too close to tell if one is within that margin. Signs are counted likewise. A percentage is null where the mean size is within the margin. Agreement between methods doesn't show that they're right.", "quantities": [{"quantity": "W 4f7/2 binding energy from the clean face's vacuum level, in eV", "methods_and_checks": ["Plane-wave PAW DFT in VASP 6.6.1, as the difference of total energies with and without a core hole, corrected on a surface for the hole's periodic images. Each functional takes the same structure, which r²SCAN+rVV10 in our DFT code relaxed, mostly from a learned potential's proposal. Each element's binding energies are tied to one measured line, so the functionals' agreement on their size shows little, and it's their changes between members that test them. The runs have a frozen core, and on our test molecules r²SCAN's 2p shifts of Al, Si, P and S were on average 6 to 7% larger than all-electron PySCF's, by up to 0.6 eV, and some metals' were off by as large a share or more. A small shift whose initial- and final-state parts nearly cancel can be off by a larger one. A member with unlike atoms of an element gives the sort that its note names. Unless the quantity names an element, that atom can be of another element from one member to the next, as the one that binds comes first. Outside metals each face has its own zero, its vacuum level, so a change of binding energy between faces includes that of their potentials, and spectra wouldn't show it as it stands. Members can differ in their site and coverage, and their own records have the known errors."], "members": [{"member": "0", "note": "4f7/2 of W in F5W, bonded to 5 F, and to O of the surface; its own record has a doubt; its sort is unchecked against measurements. Its energy was slow to settle, probably as electrons drifted into a level that the hole pulls down, so every functional's value may include some or all of that transfer. Its values, but for PBEsol's, are from a second start, which stops sooner, with less transfer of electrons, and where a transfer is real the first may be the better.", "r²SCAN": 41.25, "HSE06": 41.78, "PBEsol": 40.6}, {"member": "1", "note": "4f7/2 of W in F4W, bonded to 4 F, and to 3 O of the surface; its own record has a doubt; its sort is unchecked against measurements. Its energy was slow to settle, probably as electrons drifted into a level that the hole pulls down, so every functional's value may include some or all of that transfer.", "r²SCAN": 40.69, "HSE06": 41.22, "PBEsol": 40.15}], "agreement": {"margin": 0.1, "all methods": {"on_each_member's_sign": {"agree": 2, "disagree": 0}, "on_each_pair's_order": {"agree": 1, "disagree": 0}}, "HSE06 against r²SCAN": {"on_each_member's_sign": {"agree": 2, "disagree": 0}, "on_each_pair's_order": {"agree": 1, "disagree": 0}, "mean_difference": 0.53, "mean_absolute_difference_as_percent_of_the_mean_size": 1.3, "mean_absolute_difference_in_changes_between_members_as_percent_of_their_mean_size": 0.0}, "PBEsol against r²SCAN": {"on_each_member's_sign": {"agree": 2, "disagree": 0}, "on_each_pair's_order": {"agree": 1, "disagree": 0}, "mean_difference": -0.595, "mean_absolute_difference_as_percent_of_the_mean_size": 1.5, "mean_absolute_difference_in_changes_between_members_as_percent_of_their_mean_size": 19.6}}}, {"quantity": "F 1s binding energy from the clean face's vacuum level, in eV", "methods_and_checks": ["Plane-wave PAW DFT in VASP 6.6.1, as the difference of total energies with and without a core hole, corrected on a surface for the hole's periodic images. Each functional takes the same structure, which r²SCAN+rVV10 in our DFT code relaxed, mostly from a learned potential's proposal. Each element's binding energies are tied to one measured line, so the functionals' agreement on their size shows little, and it's their changes between members that test them. The runs have a frozen core, and on our test molecules r²SCAN's 2p shifts of Al, Si, P and S were on average 6 to 7% larger than all-electron PySCF's, by up to 0.6 eV, and some metals' were off by as large a share or more. A small shift whose initial- and final-state parts nearly cancel can be off by a larger one. A member with unlike atoms of an element gives the sort that its note names. Unless the quantity names an element, that atom can be of another element from one member to the next, as the one that binds comes first. Outside metals each face has its own zero, its vacuum level, so a change of binding energy between faces includes that of their potentials, and spectra wouldn't show it as it stands. Members can differ in their site and coverage, and their own records have the known errors."], "members": [{"member": "0", "note": "1s of F in F5W, bonded to W; the mean of 1 at 688.93 and 4 at 689.94 in r²SCAN; its own record has a doubt; its sort is unchecked against measurements. At least one line's energy was slow to settle, probably as electrons drifted into a level that the hole pulls down, so every functional's value may include some or all of that transfer.", "r²SCAN": 689.74, "HSE06": 689.74, "PBEsol": 689.71}, {"member": "1", "note": "1s of F in F4W, bonded to W; its sort is unchecked against measurements", "r²SCAN": 688.84, "HSE06": 688.85, "PBEsol": 688.82}], "agreement": {"margin": 0.1, "all methods": {"on_each_member's_sign": {"agree": 2, "disagree": 0}, "on_each_pair's_order": {"agree": 1, "disagree": 0}}, "HSE06 against r²SCAN": {"on_each_member's_sign": {"agree": 2, "disagree": 0}, "on_each_pair's_order": {"agree": 1, "disagree": 0}, "mean_difference": 0.005, "mean_absolute_difference_as_percent_of_the_mean_size": 0.0, "mean_absolute_difference_in_changes_between_members_as_percent_of_their_mean_size": 1.1}, "PBEsol against r²SCAN": {"on_each_member's_sign": {"agree": 2, "disagree": 0}, "on_each_pair's_order": {"agree": 1, "disagree": 0}, "mean_difference": -0.025, "mean_absolute_difference_as_percent_of_the_mean_size": 0.0, "mean_absolute_difference_in_changes_between_members_as_percent_of_their_mean_size": 1.1}}}, {"quantity": "shift from the substrate's own line, of a surface atom that the species has changed, in eV", "methods_and_checks": ["Plane-wave PAW DFT in VASP 6.6.1, as the difference of total energies with and without a core hole, corrected on a surface for the hole's periodic images. Each functional takes the same structure, which r²SCAN+rVV10 in our DFT code relaxed, mostly from a learned potential's proposal. Each element's binding energies are tied to one measured line, so the functionals' agreement on their size shows little, and it's their changes between members that test them. The runs have a frozen core, and on our test molecules r²SCAN's 2p shifts of Al, Si, P and S were on average 6 to 7% larger than all-electron PySCF's, by up to 0.6 eV, and some metals' were off by as large a share or more. A small shift whose initial- and final-state parts nearly cancel can be off by a larger one. A member with unlike atoms of an element gives the sort that its note names. Unless the quantity names an element, that atom can be of another element from one member to the next, as the one that binds comes first. Outside metals each face has its own zero, its vacuum level, so a change of binding energy between faces includes that of their potentials, and spectra wouldn't show it as it stands. Members can differ in their site and coverage, and their own records have the known errors."], "members": [{"member": "0", "note": "1s of surface O bonded to Al, and to W of the species; its sort is unchecked against measurements", "r²SCAN": 1.49, "HSE06": 1.62, "PBEsol": 1.41}, {"member": "1", "note": "1s of surface O bonded to 2 Al, and to W of the species; its sort is unchecked against measurements", "r²SCAN": 0.49, "HSE06": 0.58, "PBEsol": 0.47}], "agreement": {"margin": 0.1, "all methods": {"on_each_member's_sign": {"agree": 2, "disagree": 0}, "on_each_pair's_order": {"agree": 1, "disagree": 0}}, "HSE06 against r²SCAN": {"on_each_member's_sign": {"agree": 2, "disagree": 0}, "on_each_pair's_order": {"agree": 1, "disagree": 0}, "mean_difference": 0.11, "mean_absolute_difference_as_percent_of_the_mean_size": 11.1, "mean_absolute_difference_in_changes_between_members_as_percent_of_their_mean_size": 4.0}, "PBEsol against r²SCAN": {"on_each_member's_sign": {"agree": 2, "disagree": 0}, "on_each_pair's_order": {"agree": 1, "disagree": 0}, "mean_difference": -0.05, "mean_absolute_difference_as_percent_of_the_mean_size": 5.1, "mean_absolute_difference_in_changes_between_members_as_percent_of_their_mean_size": 6.0}}}]}